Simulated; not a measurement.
{"material": "ZrO2 with Y on 6.25% of the cation sites, Gd on 6.25% of the cation sites and compensating vacancies on 3.12% of the O sites, stress-free", "wanted": "its permittivity, stiffness and piezoelectric constants", "series": ["ZrO2 with 2 X on cation sites, 2 Gd on cation sites and 2 anion vacancies, in a cell of 32 formula units, stress-free: the element X changes", "Fluorite oxides with 2 Y on cation sites, 2 Gd on cation sites and 2 anion vacancies, in a cell of 32 formula units, stress-free: the host changes", "ZrO2 with n Y on cation sites, n Gd on cation sites and n anion vacancies, in a cell of 32 formula units, stress-free: the number n changes", "ZrO2 with 2 Y on cation sites, 2 X on cation sites and 2 anion vacancies, in a cell of 32 formula units, stress-free: the element X changes"], "method": "Plane-wave PAW DFT in our DFT code, at 0 K, in a neutral periodic cell of 32 formula units, Zr28Y2Gd2O62, with a smooth cutoff centred at 570 eV (510 in HSE06). Structures were searched with the learned potential PET-MAD, and relaxed on the forces of r²SCAN+rVV10. The cations are in one fixed quasi-random arrangement. Vacancies and guest anions are on the lowest sites that a search of each stress-free phase found. The search for the tetragonal phase leans against forms in which Hf and Zr lose their eighth bond, so such a form can lie lower. The cell's edges are relaxed and its angles held, but for the monoclinic one. The 4f shell of Gd is held in the core. Values in r²SCAN, PBEsol, LDA and HSE06 are each relaxed again in that functional, on its own lattice. Gaps are between the last filled and the first empty level on four k-points that include Γ, after a search for lower electronic states. Optical permittivities and Born charges are by perturbation theory, on k-points that our DFT code refines. The ions' harmonic response, the stiffness and the Berry phases are by finite differences on the k-point (¼, ¼, ¼), and in HSE06 on those four points.", "definitions": "Permittivities are relative and at fixed strain, stiffnesses are at fixed field, and piezoelectric constants are the proper ones. All are those of one domain, with no part from moving walls, hopping defects or a change of phase. Axes 1, 2 and 3 are x, y and z, which lie along or near each cell's a, b and c. In the polar phase a is the long axis, and c points along the polarisation as counted from the fluorite structure. The tetragonal phase has a cell like the fluorite's, and its fourfold axis is that of its largest shift, which is usually a. d33f is along c, with the plane across it clamped. A mean is a third of the trace. The effective polar frequency is that at which one vibration with all the Born charges' strength would give the ions' part of the permittivity. The shifts are means along axis 3, for a field or a strain along it, and linearity is tested only there. Coordinations are Hoppe's effective ones.", "known_errors": ["Mean errors of r²SCAN+rVV10 against measurements at room temperature, with marks that were set beforehand: monoclinic and polar fluorites' static permittivity, 17% on 4 values (mark 25%); bulk yttria-stabilised zirconia's static permittivity, 21% on 4 values (mark 20%) and 44% on 1 change with doping, which misses; doped tetragonal and cubic films' static permittivity, 41% on 6 values (mark 25%), which misses; yttria-stabilised zirconia's optical permittivity, 9% on 1 value (mark 10%).", "For HfO2 and its alloys alone, the sizes were off by these amounts: static permittivity −31 to +145% (8 values).", "For ZrO2 and its alloys alone, the sizes were off by these amounts: static permittivity −11 to +27% (6 values); optical permittivity +9% (1 value).", "Laboratories differ by up to about half on these permittivities. Stiffnesses, piezoelectric constants, strained films and uncompensated vacancies weren't checked against measurements.", "Against denser k-meshes, in one or two doped cells, the semilocal permittivities, stiffnesses and e33 moved by 0.2% at most, and the shears' e by under 2%, but the one k-point splits tetragonal HfO2's two equal principal values by up to 6%.", "In 16 polar cells VASP, along our DFT code's patterns of shifts, differed on average by 2.9% in the ions' part of ε33, 3.7% in e33 and 0.6% in C33.", "In 3 doped hafnias, the standard deviation between two or three quasi-random arrangements was 0 to 2% in the monoclinic phase's mean static permittivity, 1 to 5% in the polar one's, 18 to 39% in the tetragonal one's and 7 to 43% in e33.", "In 5 doped zirconias, the standard deviation between two or three quasi-random arrangements was 0 to 1% in the monoclinic phase's mean static permittivity, 1 to 10% in the polar one's, 2 to 7% in the tetragonal one's and 3 to 32% in e33."], "doubts": ["Some of these results are doubtful; see the notes after them."], "phases": {"polar orthorhombic (Pca2₁)": {"mean_static_permittivity": {"r²SCAN+rVV10": 26.3, "r²SCAN": 26.5, "PBEsol": 27.3, "LDA": 30.7, "HSE06": 25.4}, "static_permittivity_11_22_33": {"r²SCAN+rVV10": [20.7, 25.7, 32.6], "r²SCAN": [21.2, 26.6, 31.9], "PBEsol": [21.8, 27.5, 32.7], "LDA": [20.7, 26.3, 45.0], "HSE06": [20.5, 25.6, 30.3]}, "mean_optical_permittivity": {"r²SCAN+rVV10": 4.86, "r²SCAN": 4.84, "PBEsol": 5.3, "LDA": 5.29, "HSE06": 4.51}, "e33_C_per_m2": {"r²SCAN+rVV10": -1.0, "r²SCAN": -0.83, "PBEsol": -0.95, "LDA": -0.7, "HSE06": -0.72}, "e31_C_per_m2": {"r²SCAN+rVV10": -0.1, "r²SCAN": -0.52, "PBEsol": -0.14, "LDA": 2.54, "HSE06": -0.67}, "e32_C_per_m2": {"r²SCAN+rVV10": -1.21, "r²SCAN": -1.15, "PBEsol": -1.08, "LDA": -0.97, "HSE06": -1.06}, "e15_C_per_m2": {"r²SCAN+rVV10": 0.04, "r²SCAN": -0.02, "PBEsol": 0.03, "LDA": 0.2, "HSE06": -0.05}, "e24_C_per_m2": {"r²SCAN+rVV10": 0.81, "r²SCAN": 0.79, "PBEsol": 0.84, "LDA": 0.98, "HSE06": 0.71}, "d33_pm_per_V": {"r²SCAN+rVV10": -2.1, "r²SCAN": -1.2, "PBEsol": -2.0, "LDA": -3.7, "HSE06": -0.8}, "d31_pm_per_V": {"r²SCAN+rVV10": 1.8, "r²SCAN": -0.1, "PBEsol": 1.6, "LDA": 13.2, "HSE06": -0.9}, "d32_pm_per_V": {"r²SCAN+rVV10": -3.3, "r²SCAN": -2.8, "PBEsol": -3.0, "LDA": -6.6, "HSE06": -2.3}, "d15_pm_per_V": {"r²SCAN+rVV10": 0.6, "r²SCAN": -0.3, "PBEsol": 0.5, "LDA": 3.1, "HSE06": -0.7}, "d24_pm_per_V": {"r²SCAN+rVV10": 11.7, "r²SCAN": 11.4, "PBEsol": 12.8, "LDA": 15.1, "HSE06": 9.9}, "d33f_pm_per_V": {"r²SCAN+rVV10": -2.64, "r²SCAN": -2.19, "PBEsol": -2.59, "LDA": -1.74, "HSE06": -1.86}, "C11_C22_C33_GPa": {"r²SCAN+rVV10": [334, 363, 376], "r²SCAN": [323, 359, 373], "PBEsol": [324, 349, 363], "LDA": [309, 376, 388], "HSE06": [321, 369, 383]}, "C23_C13_C12_GPa": {"r²SCAN+rVV10": [134, 119, 143], "r²SCAN": [131, 111, 133], "PBEsol": [131, 118, 139], "LDA": [144, 130, 154], "HSE06": [132, 106, 130]}, "C44_C55_C66_GPa": {"r²SCAN+rVV10": [70, 66, 98], "r²SCAN": [69, 63, 95], "PBEsol": [66, 64, 94], "LDA": [65, 65, 98], "HSE06": [72, 62, 96]}, "Hill_bulk_and_shear_moduli_GPa": {"r²SCAN+rVV10": [207, 89], "r²SCAN": [200, 88], "PBEsol": [201, 85], "LDA": [213, 86], "HSE06": [200, 90]}, "gap_eV": {"r²SCAN+rVV10": 3.89, "r²SCAN": 3.95, "PBEsol": 3.48, "LDA": 3.47, "HSE06": 5.08}, "lattice_constants_A": {"r²SCAN+rVV10": [5.288, 5.106, 5.16], "r²SCAN": [5.303, 5.117, 5.172], "PBEsol": [5.273, 5.094, 5.146], "LDA": [5.222, 5.06, 5.109], "HSE06": [5.288, 5.103, 5.157]}, "what_explains_them_in_r²SCAN+rVV10": {"volume_per_cation_site_A3": 34.83, "density_g_per_cm3": 6.017, "by_element": {"Y": {"coordination": 6.8, "bond_A": 2.294, "bader_charge_e": 2.25, "mean_born_charge_e": 3.99, "shift_against_O_pm_per_MV_per_cm": 1.5, "shift_against_O_pm_per_percent_of_strain": -1.12}, "Zr": {"coordination": 6.5, "bond_A": 2.137, "bader_charge_e": 2.68, "mean_born_charge_e": 5.29, "shift_against_O_pm_per_MV_per_cm": 1.26, "shift_against_O_pm_per_percent_of_strain": -0.8}, "Gd": {"coordination": 6.9, "bond_A": 2.333, "bader_charge_e": 2.22, "mean_born_charge_e": 4.05, "shift_against_O_pm_per_MV_per_cm": 1.67, "shift_against_O_pm_per_percent_of_strain": -1.28}, "O": {"coordination": 3.3, "bond_A": 2.15, "bader_charge_e": -1.35, "mean_born_charge_e": -2.65}}, "largest_shear_stress_that_the_held_shape_leaves_GPa": 0.6, "anions'_mean_polar_shift_A": 0.239, "vacancies'_and_guest_anions'_sites": [{"what": "anion vacancy", "bonded_sites": ["Zr", "Zr", "Zr"], "nearest_dopant_A": 3.5, "nearest_vacancy_A": 7.0}, {"what": "anion vacancy", "bonded_sites": ["Zr", "Zr", "Zr"], "nearest_dopant_A": 4.4, "nearest_vacancy_A": 7.0}], "effective_polar_frequency_per_cm": 283, "ions'_part_of_the_permittivity_33": {"linear": 27.8, "between fields of ±1 MV/cm": 28.2}, "with_the_ions_clamped": {"e33_C_per_m2": 0.54, "C33_GPa": 413}, "ions'_part_of_e33_C_per_m2": {"linear": -1.54, "between strains of ±0.5%": -1.55}}}, "tetragonal (P4₂/nmc)": {"mean_static_permittivity": {"r²SCAN+rVV10": 34.5, "r²SCAN": 35.2, "PBEsol": 36.3, "LDA": 33.2, "HSE06": 32.8}, "static_permittivity's_principal_values": {"r²SCAN+rVV10": [30.2, 35.1, 38.1], "r²SCAN": [29.3, 35.1, 41.3], "PBEsol": [32.2, 36.3, 40.3], "LDA": [28.5, 34.7, 36.4], "HSE06": [28.2, 33.1, 37.2]}, "mean_optical_permittivity": {"r²SCAN+rVV10": 4.96, "r²SCAN": 4.92, "PBEsol": 5.4, "LDA": 5.42, "HSE06": 4.59}, "Hill_bulk_and_shear_moduli_GPa": {"r²SCAN+rVV10": [186, 58]}, "gap_eV": {"r²SCAN+rVV10": 4.43, "r²SCAN": 4.44, "PBEsol": 3.9, "LDA": 3.9, "HSE06": 5.61}, "lattice_constants_A": {"r²SCAN+rVV10": [5.136, 5.133, 5.159], "r²SCAN": [5.15, 5.146, 5.18], "PBEsol": [5.123, 5.119, 5.142], "LDA": [5.077, 5.074, 5.09], "HSE06": [5.134, 5.129, 5.161]}, "share_of_Hf_and_Zr_with_eight_bonds_of_those_that_vacancies_allow": {"r²SCAN+rVV10": 0.81, "r²SCAN": 0.67, "PBEsol": 0.81, "LDA": 0.9, "HSE06": 0.67}, "what_explains_them_in_r²SCAN+rVV10": {"volume_per_cation_site_A3": 34.0, "density_g_per_cm3": 6.163, "by_element": {"Y": {"coordination": 7.6, "bond_A": 2.312, "bader_charge_e": 2.26, "mean_born_charge_e": 3.98, "shift_against_O_pm_per_MV_per_cm": 1.08}, "Zr": {"coordination": 6.7, "bond_A": 2.154, "bader_charge_e": 2.69, "mean_born_charge_e": 5.39, "shift_against_O_pm_per_MV_per_cm": 1.11}, "Gd": {"coordination": 7.9, "bond_A": 2.377, "bader_charge_e": 2.23, "mean_born_charge_e": 4.05, "shift_against_O_pm_per_MV_per_cm": 0.34}, "O": {"coordination": 3.5, "bond_A": 2.172, "bader_charge_e": -1.36, "mean_born_charge_e": -2.69}}, "largest_shear_stress_that_the_held_shape_leaves_GPa": 0.5, "anions'_mean_tetragonal_shift_along_a_b_c_A": [0.08, 0.09, 0.15], "vacancies'_and_guest_anions'_sites": [{"what": "anion vacancy", "bonded_sites": ["Zr", "Zr", "Zr", "Zr"], "nearest_dopant_A": 4.2, "nearest_vacancy_A": 6.3}, {"what": "anion vacancy", "bonded_sites": ["Zr", "Zr", "Zr", "Zr"], "nearest_dopant_A": 4.2, "nearest_vacancy_A": 6.3}], "effective_polar_frequency_per_cm": 244, "ions'_part_of_the_permittivity_33": {"linear": 26.4, "between fields of ±1 MV/cm": 26.4}}}, "monoclinic (P2₁/c)": {"mean_static_permittivity": {"r²SCAN+rVV10": 19.4, "r²SCAN": 19.9, "PBEsol": 20.4, "LDA": 19.1, "HSE06": 19.2}, "static_permittivity's_principal_values": {"r²SCAN+rVV10": [16.7, 20.0, 21.6], "r²SCAN": [17.2, 20.5, 22.1], "PBEsol": [17.5, 20.9, 22.7], "LDA": [16.4, 19.6, 21.3], "HSE06": [16.8, 19.6, 21.2]}, "mean_optical_permittivity": {"r²SCAN+rVV10": 4.72, "r²SCAN": 4.69, "PBEsol": 5.12, "LDA": 5.12, "HSE06": 4.37}, "Hill_bulk_and_shear_moduli_GPa": {"r²SCAN+rVV10": [180, 84]}, "gap_eV": {"r²SCAN+rVV10": 3.99, "r²SCAN": 4.03, "PBEsol": 3.53, "LDA": 3.5, "HSE06": 5.16}, "lattice_constants_A": {"r²SCAN+rVV10": [5.332, 5.18, 5.243], "r²SCAN": [5.357, 5.199, 5.247], "PBEsol": [5.327, 5.176, 5.228], "LDA": [5.276, 5.135, 5.193], "HSE06": [5.348, 5.194, 5.226]}, "what_explains_them_in_r²SCAN+rVV10": {"angles_deg": [90.0, 90.0, 98.8], "volume_per_cation_site_A3": 35.78, "density_g_per_cm3": 5.857, "by_element": {"Y": {"coordination": 6.7, "bond_A": 2.281, "bader_charge_e": 2.24, "mean_born_charge_e": 3.91, "shift_against_O_pm_per_MV_per_cm": 0.53}, "Zr": {"coordination": 6.5, "bond_A": 2.136, "bader_charge_e": 2.67, "mean_born_charge_e": 5.23, "shift_against_O_pm_per_MV_per_cm": 0.59}, "Gd": {"coordination": 6.6, "bond_A": 2.312, "bader_charge_e": 2.2, "mean_born_charge_e": 4.04, "shift_against_O_pm_per_MV_per_cm": 0.59}, "O": {"coordination": 3.4, "bond_A": 2.149, "bader_charge_e": -1.35, "mean_born_charge_e": -2.62}}, "largest_shear_stress_that_the_held_shape_leaves_GPa": 0.6, "vacancies'_and_guest_anions'_sites": [{"what": "anion vacancy", "bonded_sites": ["Gd", "Zr", "Zr"], "nearest_dopant_A": 2.1, "nearest_vacancy_A": 5.5}, {"what": "anion vacancy", "bonded_sites": ["Zr", "Zr", "Zr"], "nearest_dopant_A": 3.6, "nearest_vacancy_A": 5.5}], "effective_polar_frequency_per_cm": 336, "ions'_part_of_the_permittivity_33": {"linear": 15.2, "between fields of ±1 MV/cm": 15.3}}}}, "changes": {"from": "ZrO2, stress-free", "the polar phase's mean static permittivity": {"r²SCAN+rVV10": 1.3, "r²SCAN": 0.7, "PBEsol": 0.9, "LDA": 6.2, "HSE06": 0.6, "methods_agree_on_the_sign": "yes"}, "the polar phase's e33, in C/m²": {"r²SCAN+rVV10": 0.66, "r²SCAN": 0.65, "PBEsol": 0.61, "LDA": 1.08, "HSE06": 0.69, "methods_agree_on_the_sign": "yes"}, "the polar phase's d33 with its plane clamped, in pm/V": {"r²SCAN+rVV10": 1.79, "r²SCAN": 1.71, "PBEsol": 1.7, "LDA": 3.02, "HSE06": 1.7, "methods_agree_on_the_sign": "yes"}, "the tetragonal phase's mean static permittivity": {"r²SCAN+rVV10": -14.2, "r²SCAN": -21.6, "PBEsol": -15.2, "LDA": -7.0, "HSE06": -19.5, "methods_agree_on_the_sign": "yes"}, "the monoclinic phase's mean static permittivity": {"r²SCAN+rVV10": -0.4, "r²SCAN": -0.2, "PBEsol": -0.2, "LDA": -0.4, "HSE06": 0.0, "methods_agree_on_the_sign": "too close to tell"}}, "r²SCAN+rVV10_structure_of_the_polar_phase": {"cell_A": [[10.576, 0.0, 0.0], [0.0, 10.211, 0.0], [0.0, 0.0, 10.32]], "fractional_positions": {"Y": "0.9906 0.9947 0.9933; 0.4939 0.4880 0.4957", "Zr": "0.9811 0.9949 0.5002; 0.9963 0.7660 0.7440; 0.0127 0.7603 0.2473; 0.9855 0.4958 0.0008; 0.9909 0.4948 0.4945; 0.0161 0.2601 0.7491; 0.0169 0.2610 0.2473; 0.7613 0.9970 0.7503; 0.7669 0.9918 0.2492; 0.7341 0.7630 0.0030; 0.7300 0.7596 0.4983; 0.7665 0.4939 0.2467; 0.7389 0.2632 0.9997; 0.7555 0.2586 0.4816; 0.4859 0.9954 0.0031; 0.4705 0.9664 0.4958; 0.5173 0.7590 0.7594; 0.5147 0.7526 0.2482; 0.4819 0.4964 0.0041; 0.5128 0.2596 0.7685; 0.2650 0.9891 0.7526; 0.2635 0.9931 0.2571; 0.2438 0.7672 0.0169; 0.2271 0.7520 0.5077; 0.2747 0.4732 0.7393; 0.2639 0.4932 0.2548; 0.2336 0.2625 0.0073; 0.2366 0.2525 0.4983", "Gd": "0.7604 0.4917 0.7397; 0.5109 0.2536 0.2464", "O": "0.8580 0.8583 0.8700; 0.8743 0.8583 0.6204; 0.8627 0.8608 0.3743; 0.8824 0.8555 0.1271; 0.9470 0.5981 0.8265; 0.8271 0.5971 0.5539; 0.9351 0.5946 0.3162; 0.8210 0.5965 0.0689; 0.8751 0.3512 0.8746; 0.8971 0.3567 0.6136; 0.8751 0.3635 0.3670; 0.8855 0.3621 0.1234; 0.9308 0.0912 0.8055; 0.8094 0.0914 0.5733; 0.9262 0.1030 0.3335; 0.8185 0.1031 0.0846; 0.6133 0.8996 0.8773; 0.6213 0.9065 0.6255; 0.6083 0.8816 0.3764; 0.6338 0.8981 0.1271; 0.6707 0.6640 0.8376; 0.5833 0.6558 0.5964; 0.6805 0.6567 0.3248; 0.5676 0.6622 0.0750; 0.6071 0.3969 0.8744; 0.6299 0.3342 0.6162; 0.6366 0.3921 0.3692; 0.6381 0.4010 0.1161; 0.6814 0.1610 0.8196; 0.6736 0.1370 0.3458; 0.5725 0.1611 0.0538; 0.3646 0.8628 0.8828; 0.3741 0.8471 0.6307; 0.3598 0.8460 0.3809; 0.3859 0.8631 0.1322; 0.4031 0.6046 0.8334; 0.3166 0.5920 0.5808; 0.4302 0.5912 0.3147; 0.3189 0.6012 0.0807; 0.3686 0.3545 0.8775; 0.3831 0.3473 0.6340; 0.3578 0.3576 0.3781; 0.3766 0.3695 0.1198; 0.4300 0.0900 0.8251; 0.3346 0.0935 0.5845; 0.4209 0.0804 0.3424; 0.3251 0.1019 0.0878; 0.1250 0.8517 0.8679; 0.1273 0.8960 0.6247; 0.1102 0.8924 0.3764; 0.1408 0.8934 0.1295; 0.0739 0.6505 0.5945; 0.1761 0.6541 0.3353; 0.0749 0.6607 0.0709; 0.1249 0.4011 0.8709; 0.1395 0.3866 0.6200; 0.1166 0.3903 0.3732; 0.1333 0.4010 0.1248; 0.1761 0.1467 0.8358; 0.0729 0.1534 0.5752; 0.1778 0.1548 0.3285; 0.0756 0.1677 0.0810"}}, "notes_on_the_results": {"doubts": ["Of two searches for the stress-free polar phase, before any neutral vacancy was added, the less distorted cell was kept, which lay 16% of the way to another phase or variant. The other, at 28%, was 18 meV per formula unit lower in r²SCAN+rVV10.", "In r²SCAN and HSE06 the tetragonal cell has distorted with the cell's own period, and only 67% of the Hf and Zr that could have eight bonds keep them. That can halve its permittivity. The other methods are in a less distorted form."]}, "run_times": ["one phase's search with PET-MAD, and its r²SCAN+rVV10 relaxations in our DFT code, 6 runs (94 atoms): 783 to 7,126 s each on 8 vCPUs (AMD EPYC, Intel Xeon).", "r²SCAN+rVV10 relaxations and responses to fields and strains, for 3 phases, in our DFT code (94 atoms): 3,343 s on 16 vCPUs (Intel Xeon).", "the phases relaxed again in r²SCAN, in our DFT code, with steps from PET-MAD (94 atoms): 187 s on 8 vCPUs (AMD EPYC).", "r²SCAN relaxations and responses to fields and strains, for 3 phases, in our DFT code (94 atoms): 1,910 s on 16 vCPUs (Intel Xeon).", "the phases relaxed again in PBEsol, in our DFT code, with steps from PET-MAD (94 atoms): 181 s on 8 vCPUs (AMD EPYC 9755).", "PBEsol relaxations and responses to fields and strains, for 3 phases, in our DFT code (94 atoms): 911 s on 16 vCPUs (AMD EPYC).", "the phases relaxed again in LDA, in our DFT code, with steps from PET-MAD (94 atoms): 194 s on 8 vCPUs (Intel Xeon).", "LDA relaxations and responses to fields and strains, for 3 phases, in our DFT code (94 atoms): 827 s on 16 vCPUs (AMD EPYC).", "HSE06 relaxations and responses to fields and strains, for 3 phases, in our DFT code (94 atoms): 387 s on one H100."]}